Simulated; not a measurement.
{"formula": "HgRhF6", "space_group": "R-3", "property": "Bader charges", "method": {"name": "r²SCAN, with Bader's analysis of the density", "program": "our DFT code", "known_error": "In our tests on over 100 crystals, our DFT code's and VASP's mean charges of an element differed by 0.01 e in the median, and by about 0.3 e at most, in perchlorates, where our DFT code's match a calculation with all the electrons."}, "notes": ["A Bader charge is not an oxidation state: in a salt it's usually smaller, and in an alloy it also counts how the atoms share the space.", "Our own script averages the atoms' charges, and gives any maximum of the density on a bond between two like atoms of a non-metal or metalloid to those atoms.", "The values leave out spin–orbit coupling.", "The remaining notes are on the crystal's structure and ground state.", "The ground state's two gaps alone don't show whether spin–orbit coupling has inverted the bands.", "The magnetic orders were compared without spin–orbit coupling, which is strong on Rh, and can change which is lowest.", "r²SCAN can choose the wrong magnetic order, or give one to a crystal that really has none."], "caution": "The crystal's structure or ground state is in some doubt; see the notes after the results.", "values": {"mean_charges_e": {"Hg": 1.42, "Rh": 2.04, "F": -0.58}, "mean_basin_volumes_Å3": {"Hg": 18.2, "Rh": 10.4, "F": 13.9}}, "structure": {"cell": {"a": 5.146, "c": 14.646}, "sites": [["Hg", "3a", 0, 0, 0], ["Rh", "3b", 0, 0, 0.5], ["F", "18f", 0.0202, 0.3784, 0.0899]], "relaxed_in": "r²SCAN", "starting_structure": "a calculated one from the Materials Project"}, "ground_state": {"method": "r²SCAN", "program": "our DFT code", "energy_above_hull_meV_per_atom": 0, "magnetic_order": "antiferromagnetic", "kind_of_order_is_decided_in_this_method": false}, "notes_on_the_results": {"notes": ["The remaining notes are on the crystal's structure and ground state.", "The magnetic order is undecided, since the lowest states are too close to rank with confidence.", "The gap depends on the order: in r²SCAN and on the same k-points, another state, with a net moment of 1.0 μB per formula unit, has a gap that is 0.10 eV narrower.", "Without a U, the gap in r²SCAN of a compound with moments on an open d shell can be several times too narrow."]}, "run_times": {"this_property": ["Our DFT code, r²SCAN single point with Bader charges (16 atoms, 256 k-points, spin-polarised): 26 s on 16 vCPUs (AMD EPYC)."]}}